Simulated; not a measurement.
{"formula": "SrMgMn(PO4)2", "space_group": "P-1", "property": "band gap and magnetic moments under pressure", "method": {"name": "r²SCAN+U (U = 1.7 eV on Mn), from cells of slightly less and more volume with the shape and atoms relaxed, at 0 K", "program": "dft", "known_error": "In our tests of r²SCAN on nine mostly stiff crystals without moments, the gap's dE/d ln V was on average 1.0 eV from the measured one and its dE/dP 7 meV per GPa, though a soft crystal's error per GPa can be many times that, and those tests say nothing of a magnet's slopes."}, "notes": ["The remaining notes are on the crystal's structure and ground state.", "In our tests on oxides of divalent Mn or Ni, the gap in r²SCAN with a U was mostly too narrow, by up to 1.8 eV.", "r²SCAN+U can choose the wrong magnetic order, or give one to a crystal that really has none."], "caution": "Some of these results are doubtful; see the notes after them.", "values": {"gap_slope_with_pressure_meV_per_GPa": null, "gap_slope_with_log_volume_eV": null, "least_direct_gap_slope_with_log_volume_eV": null, "log_moment_slope_with_log_volume": null, "hydrostatic_bulk_modulus_GPa": null}, "structure": {"cell": {"a": 5.548, "b": 6.716, "c": 9.415, "alpha": 110.05, "beta": 101.53, "gamma": 98.05}, "sites": [["Sr", "2i", 0.2525, 0.2989, 0.051], ["Mg", "2i", 0.002, 0.0948, 0.3505], ["Mn", "2i", 0.3657, 0.6633, 0.4426], ["P", "2i", 0.1635, 0.4764, 0.6989], ["P", "2i", 0.3855, 0.9201, 0.2285], ["O", "2i", 0.0242, 0.2358, 0.5861], ["O", "2i", 0.0351, 0.384, 0.3177], ["O", "2i", 0.1737, 0.9558, 0.1133], ["O", "2i", 0.2548, 0.5025, 0.8683], ["O", "2i", 0.3271, 0.6874, 0.2214], ["O", "2i", 0.3498, 0.0236, 0.7938], ["O", "2i", 0.3674, 0.0736, 0.3918], ["O", "2i", 0.3877, 0.5496, 0.6393]], "relaxed_in": "r²SCAN+U (U = 1.7 eV on Mn)", "starting_structure": "a calculated one from the Materials Project"}, "ground_state": {"method": "r²SCAN+U", "program": "dft", "energy_above_hull_meV_per_atom": 15, "band_gap_eV": 4.24, "magnetic_order": "antiferromagnetic"}, "notes_on_the_results": {"notes": ["Under pressure the cell's shape doesn't follow smoothly, so the numbers that follow may be far off, and don't count as results. With 2% less and more volume (steps of 0.02 in ln V), and the shape and atoms relaxed, in the same magnetic order, the pressure changes by +2.22 and −1.75 GPa, which is a bulk modulus of 99.3 GPa. Each 1% of volume changes a by 0.57%, b by −0.16% and c by 0.67%, and the angles too. The r²SCAN+U gap changes by +13 meV when squeezed and by −10 meV when stretched, so dE/d ln V is −0.58 eV and dE/dP is 5.8 meV per GPa. The least direct gap changes by +15 meV when squeezed and by −10 meV when stretched, so its dE/d ln V is −0.62 eV and its dE/dP is 6.2 meV per GPa. The integral of the spin density's size, which is 0.38 μB per atom, changes by −0.04% when squeezed and by +0.04% when stretched, so d ln m/d ln V is 0.02."]}, "run_times": {"this_property": ["r²SCAN+U relaxation in a fixed cell, 11 runs (52 atoms, 72 k-points, spin-polarised): from 1.9 min (4 steps) to 3.4 min (6 steps) on 16 vCPUs (AMD EPYC), summing to 28 min.", "r²SCAN+U single point with band energies, 3 runs (52 atoms, 72 k-points, spin-polarised): from 94 s (bands at 49 k-points) to 1.8 min (bands at 79 k-points) on 16 vCPUs (AMD EPYC), summing to 5.0 min.", "Together these used 8.9 vCPU-hours."]}}